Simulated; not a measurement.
{"formula": "MnNiSb", "space_group": "F-43m", "property": "relaxed structure and ground state", "method": {"name": "AM05", "program": "VASP 6.6.1", "in_general": "The crystal is relaxed with density functional theory in VASP, a plane-wave PAW code, using AM05, a GGA functional, with spin. DFT starts from a learned potential's guess (PET-MAD or PET-OMat) where that lies near the starting structure, and from the starting structure too where the guess goes far. A few collinear magnetic orders are tried wherever a moment survives, and the relaxation keeps the starting symmetry unless such an order lowers it. All this is at 0 K, for perfectly ordered crystals, without zero-point energy, spin–orbit coupling, a Hubbard U or long-range dispersion forces. VASP gives the energies, forces and stresses, and our own optimiser moves the atoms and the cell, with the stress corrected for the finite cutoff."}, "structure": {"cell": {"a": 5.815}, "sites": [["Mn", "4a", 0, 0, 0], ["Ni", "4c", 0.25, 0.25, 0.25], ["Sb", "4b", 0.5, 0.5, 0.5]], "relaxed_in": "AM05", "starting_structure": "a measured one from the Crystallography Open Database", "before_relaxation": {"space_group": "F-43m", "cell": {"a": 5.927}, "sites": [["Mn", "4a", 0, 0, 0], ["Ni", "4c", 0.25, 0.25, 0.25], ["Sb", "4b", 0.5, 0.5, 0.5]]}}, "values": {"volume_Å3_per_atom": 16.38, "density_g_per_cm3": 7.95, "formation_energy_eV_per_atom": -0.15, "band_gap_eV": 0.0, "magnetic_order": "ferromagnetic", "net_spin_moment_μB_per_formula_unit": 4.0, "largest_atomic_spin_moment_μB": 3.52}, "measured": ["Measured at an unlisted temperature: a = 5.927 Å (Otto et al., Journal of Physics: Condensed Matter 1, 2341, 1989; COD 1538915). The relaxed volume is 5.6% smaller."], "notes_on_the_results": {"notes": ["Relaxed MnNiSb: space group F-43m, 3 atoms in the primitive cell, 16.38 Å³ per atom, 7.95 g/cm³", "Neighbours: Mn has 4 Ni at 2.52 Å and 6 Sb at 2.91 Å. Ni has 4 Sb at 2.52 Å and 4 Mn at 2.52 Å. Sb has 4 Ni at 2.52 Å and 6 Mn at 2.91 Å.", "Formation energy: −0.150 eV per atom, from fcc Mn (space group Fm-3m, not its usual form), ferromagnetic fcc Ni (space group Fm-3m) and rhombohedral Sb (space group R-3m).", "Magnetism: ferromagnetic, with a net moment of 4.00 μB per formula unit (μ₀M = 0.948 T). The moments within atomic spheres, whose radii are about 0.4 of each atom's shortest bond and so grow with it, are Mn 3.52, Ni 0.32, Sb −0.03 μB.", "This is the lowest state found from six collinear starts. On the structure relaxed from parallel spins, rougher runs with fewer k-points give the states these energies in meV per Mn, by the share of Mn–Mn pairs that are opposed: parallel, 0; 1/4 at 4.11 Å and half at 5.81 Å, +93; 2/3 at 4.11 Å and none at 5.81 Å, +192; 2/3 at 4.11 Å and 1/3 at 5.81 Å, +219. With each relaxed and with the full k-points, the best other state of short period lies 184 meV per Mn higher. An order that turns over less often, as with two layers up and two down, or unevenly, as with one spin in four, lies closer to parallel spins, at +93 meV per Mn in the rougher runs, but isn't counted as the best other state. The list leaves out further states, from +233 up.", "Band gap (AM05): none, so it is a metal. The density of states at the Fermi level, averaged over about 0.1 eV, is 0.24 per eV per atom. Its spin polarisation is 100%, in favour of the majority spin. It is a half-metal: the minority spin has a gap of 0.55 eV, with the Fermi level 0.34 eV above the gap's lower edge."]}, "run_times": {"this_calculation": ["VASP, AM05 single point, 8 runs (spin-polarised): from 19 s (3 atoms, 8×8×8 k-mesh, light settings) to 3.5 min (12 atoms, 128 k-points, light settings) on 16 vCPUs, summing to 11 min.", "The learned potential PET-OMat, finite-difference Hessian to precondition DFT's relaxation, 3 runs: from 8 s to 9 s (both of those: 3 atoms) on 4 vCPUs (Intel Xeon), summing to 25 s.", "VASP, AM05 relaxation, 3 runs (spin-polarised, 3 steps): from 83 s (3 atoms, 7×7×7 k-mesh) to 4.1 min (6 atoms, 192 k-points) on 16 vCPUs, summing to 7.5 min.", "VASP, AM05 single point with band energies (3 atoms, 13×13×13 k-mesh, bands at 141 k-points, spin-polarised): 56 s on 16 vCPUs (Intel Xeon).", "Together these used 5.2 vCPU-hours."]}}